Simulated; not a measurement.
{"formula": "NaAc2MnO6", "space_group": "P2_1/c", "property": "Bader charges", "method": {"name": "r²SCAN+U (U = 1.7 eV on Mn), with Bader's analysis of the density", "program": "our DFT code", "known_error": "In our tests on over 100 crystals, our DFT code's and VASP's mean charges of an element differed by 0.01 e in the median, and by about 0.3 e at most, in perchlorates, where our DFT code's match a calculation with all the electrons."}, "notes": ["A Bader charge is not an oxidation state: in a salt it's usually smaller, and in an alloy it also counts how the atoms share the space.", "Our own script averages the atoms' charges, and gives any maximum of the density on a bond between two like atoms of a non-metal or metalloid to those atoms.", "Electrons between the atoms, as in an electride, count as an atom's unless the density has a maximum there.", "The values leave out spin–orbit coupling.", "The remaining notes are on the crystal's structure and ground state.", "r²SCAN+U can choose the wrong magnetic order, or give one to a crystal that really has none."], "caution": "The crystal's structure or ground state is in some doubt; see the notes after the results.", "values": {"mean_charges_e": {"Na": 0.86, "Mn": 2.0, "Ac": 2.29, "O": -1.24}, "mean_basin_volumes_Å3": {"Na": 6.7, "Mn": 6.4, "Ac": 20.6, "O": 13.0}}, "structure": {"cell": {"a": 5.702, "b": 5.757, "c": 9.87, "beta": 125.26}, "sites": [["Na", "2a", 0, 0, 0], ["Mn", "2d", 0.5, 0, 0.5], ["Ac", "4e", 0.2424, 0.0423, 0.7493], ["O", "4e", 0.1967, 0.188, 0.4644], ["O", "4e", 0.2764, 0.7312, 0.4619], ["O", "4e", 0.3409, 0.0183, 0.271]], "relaxed_in": "r²SCAN+U (U = 1.7 eV on Mn)", "starting_structure": "a calculated one from the Alexandria database"}, "ground_state": {"method": "r²SCAN+U", "program": "our DFT code", "energy_above_hull_meV_per_atom": 62, "magnetic_order": "ferromagnetic"}, "notes_on_the_results": {"notes": ["The remaining notes are on the crystal's structure and ground state.", "The crystal comes out as a metal with its U, which suits insulators: a U favours moments, and an order of charges or orbitals that would open a gap can be missed."]}, "run_times": {"this_property": ["Our DFT code, r²SCAN+U single point with Bader charges (20 atoms, 480 k-points, spin-polarised): 3.6 min on 16 vCPUs (Intel Xeon)."]}}